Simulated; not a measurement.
{"formula": "Au2O(SeO3)2", "space_group": "Pba2", "property": "large polarons", "method": {"name": "r²SCAN+rVV10, by Fröhlich's model and Feynman's solution of it, from the band masses, the Born charges and the vibrations at Γ, with the response to a field in r²SCAN", "program": "dft", "known_error": "In our tests on six simple semiconductors and halides, the electrons' coupling lay within 20% of the value that follows from measurements in five (listed by Devreese, arXiv:cond-mat/0004497) and was half of it in CuCl (whose measured phonon we took from memory), and holes, edges of d or f bands and compounds of Pb, Bi or Po weren't tested."}, "notes": ["Spin–orbit coupling is left out. Where an edge is made of the levels of Au or Se, other than s levels, it can change that carrier's mass severalfold, and the other values change with the mass.", "Masses are in electron masses, at the polar phonons' energy from each band edge, and α is the Fröhlich coupling. The model leaves out short-range forces, which can trap a carrier whatever its α.", "Here k is in the reciprocal vectors of the cell that is given.", "The remaining notes are on the crystal's structure and ground state.", "In our tests on compounds of Rh, Ir, Pd, Pt or Au with oxygen or a halogen, the gap in r²SCAN+rVV10 was typically 30 to 50% narrower than HSE06's, which may itself be too wide."], "values": {"electron_frohlich_coupling": 0.848, "electron_polaron_binding_meV": 60, "electron_polaron_mass_m_e": 1.2, "hole_frohlich_coupling": null, "hole_polaron_binding_meV": null, "hole_polaron_mass_m_e": null, "mean_longitudinal_polar_phonon_meV": 71}, "structure": {"cell": {"a": 6.911, "b": 11.419, "c": 3.977}, "sites": [["Au", "4c", 0.1927, 0.0645, 0], ["Se", "4c", 0.1059, 0.3271, 0.2644], ["O", "2a", 0, 0, 0.6879], ["O", "4c", 0.0324, 0.2107, 0.0148], ["O", "4c", 0.1223, 0.6247, 0.3614], ["O", "4c", 0.1587, 0.4173, 0.9298]], "relaxed_in": "r²SCAN+rVV10", "starting_structure": "a calculated one from the Materials Project"}, "ground_state": {"method": "r²SCAN+rVV10", "program": "dft", "energy_above_hull_meV_per_atom": 5, "magnetic_order": "none"}, "notes_on_the_results": {"notes": ["ε∞ is 5.09 and ε₀ is 7.32, and 1/ε∞ − 1/ε₀, as a mean over directions, is 0.0576. The longitudinal polar modes that screen most lie between 33 and 97 meV.", "Electrons, at the zone-boundary point k = (0, 0, 0.5): the conductivity mass is 1.0, and α uses ⟨√m⟩² = 1.1. Summed over the polar modes, α is 0.85, and with a mean phonon of 70 meV the length √(ħ/2mω) is 7.1 Å. The polaron is bound by 60.3 meV, and its mass is 1.2. With the band's anisotropy, the coupling is taken to add to the polaron's mass as α = 0.93 would in a round band. By direction and band, the masses run from about 0.65 to 2.0 or more, so one mass stands for them only roughly.", "Holes, at a point near k = (0, 0.33, 0.5): the conductivity mass is 0.35, and α uses ⟨√m⟩² = 29, over 2 bands. Summed over the polar modes, α is 4.52, and with a mean phonon of 71 meV the length √(ħ/2mω) is 1.4 Å. The polaron is bound by 343 meV, and its mass is 0.43. With the band's anisotropy, the coupling is taken to add to the polaron's mass as α = 1.13 would in a round band. The bands' mixing, which is left out, would make the polaron heavier. By direction and band, the masses run from about 14 to 260 or more, so one mass stands for them only roughly. The polaron's binding and mass are unsure, and α is rough, since the length is too short for a model that treats the crystal as a continuum. None of these numbers for the holes counts as a value, since in some directions their band turns back short of the energy at which its mass is fitted, which can make the conductivity mass several times too light."]}, "run_times": {"this_property": ["r²SCAN+rVV10 finite-difference Γ-point phonons with their ground state (22 atoms, 48 k-points): 4.8 min on 16 vCPUs (AMD EPYC).", "r²SCAN DFPT permittivity and Born charges with their ground state (22 atoms, 48 k-points, further k-points of its own for the field's response): 75 s on 16 vCPUs (AMD EPYC).", "r²SCAN+rVV10 single point with band energies, 2 runs (22 atoms, 30 k-points): 20 s (bands at 56 k-points) and 29 s (bands at 99 k-points) on 16 vCPUs (AMD EPYC).", "r²SCAN+rVV10 single point with band energies (22 atoms, 30 k-points, bands at 1 k-point): 16 s on 4 vCPUs (AMD EPYC).", "Together these used 1.9 vCPU-hours."]}}